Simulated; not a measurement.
{"formula": "GaS", "space_group": "P6_3/mmc", "property": "quasiparticle band gap", "method": {"name": "G₀W₀ from r²SCAN, without phonons or spin–orbit coupling, but for the values that name the coupling", "program": "dft", "known_error": "In our tests on 44 semiconductors without heavy atoms, none an oxide, G₀W₀ from r²SCAN missed the measured band gap by 0.15 eV on average, and was more often too wide."}, "notes": ["For the gap with spin–orbit coupling, each band edge is moved as the coupling moves it in r²SCAN.", "The DFT code gives the quasiparticle levels, and our own scripts extrapolate them in plane waves and k-points and interpolate them onto a denser mesh of k-points."], "structure": {"cell": {"a": 3.581, "c": 15.507}, "sites": [["Ga", "4e", 0, 0, 0.1714], ["S", "4f", "1/3", "2/3", 0.1024]], "relaxed_in": "r²SCAN+rVV10", "starting_structure": "a calculated one from the Materials Project"}, "values": {"band_gap_eV": 2.81, "gap_type": "indirect", "valence_top_at": "Γ", "conduction_bottom_at": "L", "least_direct_gap_eV": 3.06, "least_direct_gap_at": "Γ", "numerical_error_eV": 0.07, "quasiparticle_weight_at_valence_top": 0.78, "quasiparticle_weight_at_conduction_bottom": 0.8, "gap_between_the_same_states_in_r²SCAN_eV": 1.94, "gap_between_the_same_states_with_bare_exchange_eV": 7.6, "band_gap_with_spin_orbit_eV": 2.81, "least_direct_gap_with_spin_orbit_eV": 3.06}, "measured": ["Measured: band gap 2.5 eV.", "Measured: band gap 2.53 eV (beta polytype, hexagonal, 300 K, photomodulated reflectance).", "Measured: smallest direct gap 3.05 eV (hexagonal).", "Measured: smallest direct gap 2.8 eV (298 K, approximate one-photon absorption edge).", "Measured: smallest direct gap 3.05 eV."], "ground_state": {"method": "r²SCAN+rVV10", "program": "dft", "energy_above_hull_meV_per_atom": 0, "band_gap_eV": 1.9, "magnetic_order": "none"}, "notes_on_the_results": {"notes": ["G₀W₀ starts from r²SCAN without rVV10, whose gap on this structure is 1.94 eV.", "On 50 k-points, with the screening and the empty bands cut off at 100 eV, G₀W₀'s gap is an unconverged 2.63 eV. Extrapolating the mesh, from 16 and 50 points, changes that by +0.01 eV. Extrapolating the basis, by runs with harder PAW files and cutoffs of up to 260 eV on a coarser mesh, and by a remainder that is fitted to higher cutoffs in small cells, changes it by +0.17 eV. An edge lies between the mesh's points, where the correction is interpolated. The numerical error is about ±0.07 eV, mostly from the basis.", "Spin–orbit coupling changes r²SCAN's gap by under 0.02 eV."]}, "run_times": {"this_property": ["G₀W₀@r²SCAN quasiparticle energies with their ground state, 5 runs (8 atoms): from 22 s (9 k-points, 429 bands, 100 eV screening cutoff) to 3.8 min (50 k-points, 429 bands, 100 eV screening cutoff) on 4 vCPUs (Intel Xeon), summing to 9.8 min.", "G₀W₀@r²SCAN quasiparticle energies with their ground state (8 atoms, 9 k-points, 1,693 bands, 260 eV screening cutoff): 2.1 min on 16 vCPUs (AMD EPYC).", "r²SCAN+rVV10 single point with band energies, 2 runs (8 atoms, 98 k-points): 7 s (bands at 10 k-points) and 7 s (bands at 1 k-point) on 4 vCPUs (Intel Xeon).", "r²SCAN single point, 2 runs (8 atoms): 2 s (98 k-points) and 3 s (363 k-points) on 4 vCPUs (AMD EPYC).", "r²SCAN single point with band energies, 5 runs (8 atoms, 98 k-points): from 2 s (bands at 17 k-points) to 4 s (bands at 2 k-points) on 4 vCPUs, summing to 14 s.", "r²SCAN+SOC single point with band energies (8 atoms, 98 k-points, with a search for the band edges): 27 s on 16 vCPUs (AMD EPYC).", "Together these used 82 vCPU-minutes."]}}